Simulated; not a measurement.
{"formula": "BaPdIn4", "space_group": "Cmcm", "property": "optical response and colour of a metal", "method": {"name": "r²SCAN", "program": "dft", "known_error": "In our tests on 21 metals, its reflectance near 633 nm missed the measured one by 4 percentage points in the median, but by 19 to 28 in copper, TiN and AuAl₂, and in an earlier test by 38 in VN."}, "notes": ["The spectrum is that of independent particles, without local fields or spin–orbit coupling. The free electrons' damping isn't calculated, but taken as 0.1 eV. The transitions between bands are smeared by 0.1 eV, and their lifetimes, which would smooth peaks and dips, are left out.", "A reflectance is a flat surface's at normal incidence, and the colour is that of its mirror reflection in daylight. They and ε are means over polarisations. The film is free-standing and has that mean ε, and the sunlight is AM1.5G. The sphere is far smaller than the wavelength, and a value for a range is a mean over photon energy.", "The lowest plasmon is taken as the first energy at which ε₁ rises through zero with an ε₂ under 2, or under 5 if that zero is sharp. The strongest peak of energy loss can lie far higher. Over 8 eV ε₁ often grazes zero, so the plasmon can be many eV wide, and another zero could have counted. Its energy hasn't been tested against measurement."], "values": {"unscreened_plasma_energy_of_free_electrons_eV": 4.57, "least_unscreened_plasma_energy_over_polarisations_eV": 3.62, "polarisation_of_plasmon_and_onset": "along a", "lowest_plasmon_eV": 10.99, "interband_onset_eV": null, "reflectance_percent": {"450 nm": 62, "550 nm": 68, "633 nm": 72, "650 nm": 72}, "permittivity_at_633_nm": {"ε1": -15, "ε2": 16}, "interband_ε2": {"0.5 eV": 97, "0.75 eV": 58, "1 eV": 47, "1.25 eV": 39, "1.5 eV": 29, "2 eV": 15, "3 eV": 7.8, "5 eV": 4.5}, "plasmonic_quality_−ε1/ε2_at_633_nm": 0.91, "colour_CIELAB": {"L*": 86, "a*": 0, "b*": 5, "C*": 5}, "sunlight_absorbed_by_an_opaque_piece_percent": 29, "daylight_through_a_10_nm_film_percent": 28, "width_of_hyperbolic_range_eV": 0.0, "absorption_of_a_small_sphere_in_water_um2_per_um3": {"400 to 700 nm": 20, "700 to 1350 nm": 3.4}, "mean_interband_ε2_from_800_to_2500_nm": 51}, "structure": {"cell": {"a": 4.699, "b": 17.746, "c": 7.499}, "sites": [["Ba", "4c", 0, 0.3803, 0.25], ["Pd", "4c", 0, 0.7238, 0.25], ["In", "4a", 0, 0, 0], ["In", "4c", 0, 0.5736, 0.25], ["In", "8f", 0, 0.1882, 0.0524]], "relaxed_in": "r²SCAN", "starting_structure": "a calculated one from the Open Quantum Materials Database"}, "ground_state": {"method": "r²SCAN", "program": "dft", "energy_above_hull_meV_per_atom": 28, "magnetic_order": "none"}, "notes_on_the_results": {"notes": ["The free electrons' plasma energy is 4.57 eV (5.6 along a, 3.6 along b and 4.2 along c). The plasmon is given for light polarised along a, where the crystal conducts best. With the transitions between bands, the lowest plasmon lies at 10.99 eV, where that polarisation's ε₁ rises through zero and ε₂, with the free electrons' part, is 0.58.", "For light polarised along a, the ε₂ of the transitions between bands is already over 1 at 0.3 eV, the lowest energy that is looked at, so no onset is given. A clear window, in which it stays under 1 just above the plasmon, is looked for only where the plasmon lies under 5 eV.", "At 633 nm, depending on the polarisation, it reflects 68% along a, 75% along b and 71% along c, a contrast of 7 points.", "The absorption of a small sphere of it in water has no strong, clear peak between 0.5 and 5 eV, but rises to 109 μm² per μm³ by 5 eV. The sphere's plasmon needs ε₁ near −3.5 and a small ε₂."]}, "run_times": {"this_property": ["r²SCAN single point with independent-particle optics (12 atoms, 200 k-points, 100-point k-mesh for the optics, 188 bands, k·p interpolation between the k-points): 2.3 min on 4 vCPUs (AMD EPYC)."]}}